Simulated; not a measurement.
{"formula": "Li4MnCr3O8", "space_group": "C2/m", "property": "a calculation that gave no result", "of": {"calculation": "magnetocrystalline anisotropy", "settings": {"functional": "r2SCAN", "self-consistent": false}}, "method": {"name": "magnetocrystalline anisotropy, for the crystal as relaxed in r²SCAN+U (U = 1.7 eV on Mn and 1 eV on Cr)", "program": "dft"}, "notes": ["The remaining notes are on the crystal's structure and ground state.", "In our tests on oxides, the gap in r²SCAN with a U missed measured ones by 0.5 eV on average, and was about as often too wide as too narrow.", "r²SCAN+U can choose the wrong magnetic order, or give one to a crystal that really has none."], "caution": "The crystal's structure or ground state is in some doubt; see the notes after the results.", "structure": {"cell": {"a": 10.27, "b": 5.751, "c": 5.821, "beta": 124.77}, "sites": [["Li", "2a", 0, 0, 0], ["Li", "2b", 0, 0.5, 0], ["Li", "4f", 0.25, 0.25, 0.5], ["Mn", "2c", 0, 0, 0.5], ["Cr", "2d", 0, 0.5, 0.5], ["Cr", "4e", 0.25, 0.25, 0], ["O", "4i", 0.2584, 0, 0.7736], ["O", "4i", 0.2622, 0, 0.2505], ["O", "8j", 0.0117, 0.2437, 0.7431]], "relaxed_in": "r²SCAN+U (U = 1.7 eV on Mn and 1 eV on Cr)", "starting_structure": "a calculated one from the Materials Project"}, "ground_state": {"method": "r²SCAN+U", "program": "dft", "energy_above_hull_meV_per_atom": 16, "magnetic_order": "antiferromagnetic"}, "notes_on_the_results": {"notes": ["The anisotropy is not settled, since the spins' response to spin–orbit coupling comes out unstable. An unstable response may be the method's fault, or the calculated collinear order may be no minimum.", "The remaining notes are on the crystal's structure and ground state.", "In its magnetic order, a distortion shifts atoms by up to 0.02 Å, which is averaged out in the structure that is given."]}, "run_times": {"this_calculation": ["r²SCAN single point with force-theorem magnetic anisotropy, stopped by an error, 3 runs (32 atoms, 32 k-points, spin-polarised): 79 s to 2.2 min each on 16 vCPUs (Intel Xeon), summing to 5.0 min."]}}